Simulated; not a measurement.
{"formula": "RbReO2F4", "space_group": "P-42_1m", "property": "refractive index and optical absorption", "method": {"name": "r²SCAN+rVV10 by independent particles, moved to HSE06's gap, without excitons, local fields, phonons or spin–orbit coupling", "program": "dft", "known_error": "In our tests on 54 crystals with direct gaps over 1.2 eV, it missed the refractive index measured below the gap by 3% on average, while Abbe numbers were about a quarter too high, and absorption near the edge was often only half the measured."}, "notes": ["Local fields would lower the index and the absorption most for light polarised perpendicular to its layers. In our tests on four layered semiconductors, that index less the one within the layers was 0.2 to 0.6 too high, so a large birefringence may be half the real one, and a small one many times too small or of the wrong sign. If p, d or f levels of Re form a band edge, spin–orbit coupling mixes them, which can brighten a weak or forbidden transition, though not one that parity forbids.", "The onsets share the error of HSE06's gap. In our tests on 35 oxides of early transition metals to which it gave over 4 eV, HSE06's gap was always wider than the measured one, mostly an edge of absorption, by 1.0 eV on average.", "The remaining notes are on the crystal's structure and ground state.", "The crystal lies 14 meV per atom above another structure of this formula, one built by analogy with a form of LiReO₂F₄, in space group Cm.", "The gap of a halide in r²SCAN+rVV10 is typically 25 to 35% too narrow, by our tests.", "With spin–orbit coupling a gap in r²SCAN+rVV10 is usually too narrow, so it needn't be nearer the real one than the gap without."], "caution": "Some of these results are doubtful; see the notes after them.", "values": {"refractive_index_at_long_wavelengths": 1.6, "electronic_permittivity": 2.56, "refractive_index_at_589_nm": 1.63, "refractive_index_at_589_nm_by_polarisation": {"across c": 1.63, "along c": 1.61}, "birefringence_at_long_wavelengths": 0.013, "birefringence_at_589_nm": 0.015, "abbe_number": 33, "onset_of_direct_absorption_at_1_per_μm_eV": 5.11, "onset_above_band_gap_eV": 0.01, "onset_of_direct_absorption_at_10_per_μm_eV": 6.06, "direct_absorption_at_589_nm_per_μm": 0, "efficiency_of_an_ideal_solar_cell_0.5_μm_thick_by_direct_absorption_percent": 0.0}, "structure": {"cell": {"a": 5.705, "c": 9.448}, "sites": [["Rb", "2c", 0, 0.5, 0.1169], ["Re", "2c", 0, 0.5, 0.686], ["O", "4e", 0.1639, 0.6639, 0.5752], ["F", "4e", 0.1549, 0.6549, 0.8522], ["F", "4e", 0.2714, 0.7714, 0.281]], "relaxed_in": "r²SCAN+rVV10", "starting_structure": "a calculated one, made by putting other elements into a structure from the Materials Project or the Crystallography Open Database and relaxing it with the learned potential PET-OMat"}, "ground_state": {"method": "r²SCAN+rVV10", "program": "dft", "energy_above_hull_meV_per_atom": 14, "magnetic_order": "none"}, "notes_on_the_results": {"notes": ["Every transition is moved up by 1.27 eV, which makes the least direct gap 5.11 eV, as in HSE06. That is also its band gap, to within 0.02 eV.", "The transition across r²SCAN+rVV10's least direct gap, at A, is forbidden or nearly so: its Kane energy 2|p|²/m is under 0.01 eV. The first transition at that point whose mean Kane energy is 1 eV or more lies 1.10 eV higher.", "Up to 12 eV, the mean ε₂, smoothed by 0.1 eV, has 7 peaks, of which the lowest in energy and the most prominent are 5.4 at 6.3 eV, 4.6 at 6.7 eV, 2.8 at 7.6 eV and 2.0 at 10.5 eV.", "Spin–orbit coupling, which is left out, narrows the least direct gap by 0.14 eV, and may move the onsets by as much.", "The remaining notes are on the crystal's structure and ground state.", "The crystal's relaxation moved far from the starting structure."]}, "run_times": {"this_property": ["HSE06 single point with band energies (16 atoms, 18 k-points, bands at 4 k-points): 8 s on 16 vCPUs (AMD EPYC).", "r²SCAN+rVV10 single point with independent-particle optics (16 atoms, 75 k-points, 134 bands, k·p interpolation between the k-points): 71 s on 4 vCPUs (Intel Xeon).", "r²SCAN+rVV10 single point with independent-particle optics (16 atoms, 75 k-points, 1 k-point for the optics, 43 empty bands): 40 s on 4 vCPUs (Intel Xeon).", "Together these used 9.5 vCPU-minutes."]}}